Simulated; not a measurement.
{"formula": "Ag3PS4", "space_group": "Pmn2_1", "property": "point defect", "of": {"defect": "interstitial Li"}, "method": {"name": "DD-RSH-CAM supercell at one k-point, with the atoms held where r²SCAN left them after a search in PBEsol, and corrected for its size", "program": "VASP 6.6.1, with our DFT code for the band gap and the permittivities, and pydefect 0.10.1 for the correction", "known_error": "This sort of defect wasn't checked systematically, but donors' levels deeper than 0.1 eV were 0.4 eV from measured ones on average, and anion vacancies' 0.2 eV."}, "notes": ["Charges from +1 to −1 were calculated, in a supercell of 48 atoms whose images lie 9.5 Å apart. There, at one mean-value k-point, away from Γ, VASP relaxed six defect structures with PBEsol, and then, with r²SCAN, the best at each charge that the defect held. A relaxation stops, often at its first step in the second functional, once it is predicted to gain under 4 meV more in the first or 8 meV in the second, and that gain is counted. One that runs out of steps may have up to 50 meV left. The size correction (after Kumagai and Oba) uses a static permittivity of 8.8 to 9.7 by axis.", "The study in r²SCAN has these doubts. A charge more negative than 0 would be unusual for this defect, and isn't counted. Its last electrons may be trapped on the host's atoms beside it. Whether a charge more negative than +1 is stable isn't known, since that turns on an energy that this method can't give. The hybrid ran only on its structures, so a level beside a charge of −1 isn't settled here either.", "Only its likeliest places were calculated, so a lower one may have been missed. Only the nearest neighbours are listed, so longer bonds may be left out.", "The remaining notes are on the crystal's structure and ground state.", "r²SCAN puts Cu's and Ag's filled d levels too high, so such a compound's gap is typically 0.6 to 1.1 eV too narrow, and can close."], "caution": "Some of these results are doubtful; see the notes after them.", "values": {"host_band_gap_eV": 2.67, "stable_charges": [1], "further_charges_may_be_stable": true, "transition_levels": []}, "structure": {"cell": {"a": 7.64, "b": 6.902, "c": 6.518}, "sites": [["Ag", "2a", 0, 0.1469, 0], ["Ag", "4b", 0.2245, 0.3006, 0.4476], ["P", "2a", 0, 0.806, 0.4711], ["S", "2a", 0, 0.0776, 0.6022], ["S", "2a", 0, 0.8084, 0.157], ["S", "4b", 0.2202, 0.6577, 0.5694]], "relaxed_in": "r²SCAN", "starting_structure": "a measured one from the Crystallography Open Database"}, "ground_state": {"method": "r²SCAN", "program": "our DFT code", "energy_above_hull_meV_per_atom": 0, "magnetic_order": "none"}, "notes_on_the_results": {"notes": ["VASP then ran DD-RSH-CAM on three of the defect's structures and on the perfect cell, with the atoms held. Those are the states that were stable in r²SCAN or might become so, and the hybrid hasn't tested any other charge. The valence-band top is the perfect cell's highest level, moved by r²SCAN's step from its k-point to the true top, and the gap of 2.7 eV is DD-RSH-CAM's by our DFT code. DD-RSH-CAM's share of exact exchange falls from 100% at short range to 16% at long range, which is the inverse of the crystal's electronic permittivity, and is half way between at 0.4 Å.", "As the Fermi level rises through the gap, the defect's charge seems to go from +1 to −1. (+1/−1) isn't settled, and came out 2.11 eV above the valence-band top and 0.56 eV below the conduction-band bottom. It takes more than one electron at once (negative U), and there the charge 0 lies 0.35 eV higher.", "Counting from the valence-band top, the study from r²SCAN's energies, in HSE06's gap of 2.2 eV, has (+1/−1) at 1.67 eV. That puts (+1/−1) 0.57 eV below HSE06's conduction-band bottom. Not all of that study's levels are settled.", "At a charge of +1, it has 5 S at 2.49 to 2.89 Å and 3 Ag at 2.89 to 3.01 Å. At a charge of −1, it has 4 S at 2.49 to 2.59 Å and 2 Ag at 2.78 to 2.94 Å, and one S atom has moved 1.0 Å towards it."]}, "run_times": {"this_property": ["Our DFT code, r²SCAN DFPT permittivity and Born charges with their ground state (16 atoms, 48 k-points, further k-points of its own for the field's response): 68 s on 16 vCPUs (AMD EPYC).", "Our DFT code, RPA@r²SCAN dielectric matrix at one q-point with its ground state (16 atoms, 2 k-points, 1,434 empty bands, 150 eV screening cutoff): 40 s on 16 vCPUs (AMD EPYC).", "Our DFT code, DD-RSH-CAM single point (16 atoms, 36 k-points): 78 s on 16 vCPUs (AMD EPYC).", "Our DFT code, r²SCAN single point (16 atoms, 36 k-points): 15 s on 4 vCPUs (AMD EPYC).", "Our DFT code, HSE06 single point (16 atoms, 36 k-points): 75 s on 16 vCPUs (AMD EPYC).", "Our DFT code, r²SCAN single point with band energies (16 atoms, 54 k-points, bands at 4 k-points): 18 s on 4 vCPUs (AMD EPYC).", "Our DFT code, r²SCAN DFPT Γ-point phonons, permittivity and Born charges with their ground state (16 atoms, 48 k-points, further k-points of its own for the field's response): 1.9 min on 16 vCPUs (AMD EPYC).", "pydefect, finite-size charge corrections, 11 runs: 2 s each on 4 vCPUs, summing to 22 s.", "Its runs, timed or not, include those on the perfect crystal, and the semilocal search for the defect's structures."]}}